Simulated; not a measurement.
{"series": "Capture at the (+2/+1) level of S_As in zinc-blende GaAs, alone and with a neighbouring defect", "what_changes": "the neighbour", "about": "These values are gathered from the members' own records, and the series may have further members that aren't given here. A pair of members is compared in the methods that have both. The methods disagree on it if two put it in opposite orders, each by more than any stated margin, and it's otherwise too close to tell if one is within that margin. Signs are counted likewise. A percentage is null where the mean size is within the margin. Agreement between methods doesn't show that they're right.", "quantities": [{"quantity": "the level above the valence band, in eV", "methods_and_checks": ["DFT, in supercells of 120 to 224 sites, with the screened hybrid HSE06, r²SCAN with 1/ε∞ of exact exchange (DD-r²SCAN), the middle-range hybrid HISS and plain r²SCAN. Each has its own band edges and its own curves, along the line between the two charges' minima. A small v is a vacancy. HSE06's levels passed their lab check, missing 55 measured ones, mostly in Si, Ge and GaN, by 0.13 eV on average (10% of the gap), while HISS's and r²SCAN's failed it. HSE06's differences within a host missed by 0.14 eV, nearly their own mean size, its only three in oxides were about 0.4 eV too shallow, and no gate oxide or silicon nitride was checked."], "members": [{"member": "S_As–v_As", "note": "+1 is never the stable charge. Its own record has further notes.", "HSE06": 0.57, "DD-r²SCAN": 0.51, "r²SCAN": 0.3}, {"member": "O_As–S_As", "note": "+1 is never the stable charge. Its own record has further notes.", "HSE06": 0.85, "DD-r²SCAN": 0.79, "HISS": 1.06, "r²SCAN": 0.57}, {"member": "S_As–Si_Ga", "note": "Its own record has further notes.", "HSE06": 1.0, "DD-r²SCAN": 0.92, "HISS": 1.14, "r²SCAN": 0.73}, {"member": "S_As–Sn_Ga", "note": "+1 is never the stable charge. Its own record has further notes.", "HSE06": 0.9, "DD-r²SCAN": 0.85, "HISS": 1.08, "r²SCAN": 0.64}], "agreement": {"margin": 0.03, "all methods": {"on_each_member's_sign": {"agree": 4, "disagree": 0}, "on_each_pair's_order": {"agree": 5, "disagree": 0, "too_close_to_tell": 1}}, "DD-r²SCAN against HSE06": {"on_each_member's_sign": {"agree": 4, "disagree": 0}, "on_each_pair's_order": {"agree": 6, "disagree": 0}, "mean_difference": -0.0625, "mean_absolute_difference_as_percent_of_the_mean_size": 7.5, "mean_absolute_difference_in_changes_between_members_as_percent_of_their_mean_size": 6.7}, "r²SCAN against HSE06": {"on_each_member's_sign": {"agree": 4, "disagree": 0}, "on_each_pair's_order": {"agree": 6, "disagree": 0}, "mean_difference": -0.27, "mean_absolute_difference_as_percent_of_the_mean_size": 32.5, "mean_absolute_difference_in_changes_between_members_as_percent_of_their_mean_size": 4.5}, "HISS against HSE06": {"on_each_member's_sign": {"agree": 3, "disagree": 0}, "on_each_pair's_order": {"agree": 2, "disagree": 0, "too_close_to_tell": 1}, "mean_difference": 0.177, "mean_absolute_difference_as_percent_of_the_mean_size": 19.3, "mean_absolute_difference_in_changes_between_members_as_percent_of_their_mean_size": 46.7}}}, {"quantity": "the mean of the two charges' relaxation energies, in eV", "methods_and_checks": ["DFT, in supercells of 120 to 224 sites, with the screened hybrid HSE06, r²SCAN with 1/ε∞ of exact exchange (DD-r²SCAN), the middle-range hybrid HISS and plain r²SCAN. Each has its own band edges and its own curves, along the line between the two charges' minima. A small v is a vacancy. These missed their lab check: 20 in HSE06, mostly in GaN, were too large by 0.17 eV on average (53% of their mean), as an offset and not a factor, though changes within a host were good to 28%."], "members": [{"member": "S_As–v_As", "note": "+1 is never the stable charge. Its own record has further notes."}, {"member": "O_As–S_As", "note": "+1 is never the stable charge. Its own record has further notes."}, {"member": "S_As–Si_Ga", "note": "Its own record has further notes. HSE06's, DD-r²SCAN's, HISS's and r²SCAN's rest on an extended curve."}, {"member": "S_As–Sn_Ga", "note": "+1 is never the stable charge. Its own record has further notes. HSE06's, DD-r²SCAN's, HISS's and r²SCAN's rest on an extended curve."}]}, {"quantity": "the classical barrier to capturing an electron, in eV, where the level is in the gap and the curves give one under 2.5", "methods_and_checks": ["DFT, in supercells of 120 to 224 sites, with the screened hybrid HSE06, r²SCAN with 1/ε∞ of exact exchange (DD-r²SCAN), the middle-range hybrid HISS and plain r²SCAN. Each has its own band edges and its own curves, along the line between the two charges' minima. A small v is a vacancy. These missed their lab check: half of 16 in HSE06 were 0.12 to 2.3 eV where the measured activation energy is under 0.09, so a high one doesn't show that the real capture is slow."], "members": [{"member": "S_As–v_As", "note": "+1 is never the stable charge. Its own record has further notes. HSE06's is 0.0 to 0.1, by where the extension begins. DD-r²SCAN's and r²SCAN's rest on an extended curve. In HSE06 the range of the electron's barrier includes an extension from a point at which two orbitals seem to mix, which tends to be too high.", "DD-r²SCAN": 0.01, "r²SCAN": 0.0}, {"member": "O_As–S_As", "note": "+1 is never the stable charge. Its own record has further notes. HSE06's is not found, as the level stops moving.", "r²SCAN": 0.08}, {"member": "S_As–Si_Ga", "note": "Its own record has further notes. HSE06's, DD-r²SCAN's, HISS's and r²SCAN's rest on an extended curve.", "HSE06": 0.02, "DD-r²SCAN": 0.01, "HISS": 0.0, "r²SCAN": 0.04}, {"member": "S_As–Sn_Ga", "note": "+1 is never the stable charge. Its own record has further notes. HSE06's, DD-r²SCAN's, HISS's and r²SCAN's rest on an extended curve.", "HSE06": 0.0, "DD-r²SCAN": 0.01, "HISS": 0.02, "r²SCAN": 0.0}], "agreement": {"margin": 0.03, "all methods": {"on_each_member's_sign": {"agree": 0, "disagree": 0, "too_close_to_tell": 3}, "on_each_pair's_order": {"agree": 0, "disagree": 0, "too_close_to_tell": 3}}, "DD-r²SCAN against r²SCAN": {"on_each_member's_sign": {"agree": 0, "disagree": 0, "too_close_to_tell": 3}, "on_each_pair's_order": {"agree": 0, "disagree": 0, "too_close_to_tell": 3}, "mean_difference": -0.00333, "mean_absolute_difference_as_percent_of_the_mean_size": null, "mean_absolute_difference_in_changes_between_members_as_percent_of_their_mean_size": null}, "HSE06 against r²SCAN": {"on_each_member's_sign": {"agree": 0, "disagree": 0, "too_close_to_tell": 2}, "on_each_pair's_order": {"agree": 0, "disagree": 0, "too_close_to_tell": 1}, "mean_difference": -0.01, "mean_absolute_difference_as_percent_of_the_mean_size": null, "mean_absolute_difference_in_changes_between_members_as_percent_of_their_mean_size": 50.0}, "HISS against r²SCAN": {"on_each_member's_sign": {"agree": 0, "disagree": 0, "too_close_to_tell": 2}, "on_each_pair's_order": {"agree": 0, "disagree": 0, "too_close_to_tell": 1}, "mean_difference": -0.01, "mean_absolute_difference_as_percent_of_the_mean_size": null, "mean_absolute_difference_in_changes_between_members_as_percent_of_their_mean_size": 150.0}}}, {"quantity": "the classical barrier to capturing a hole, in eV, where the level is in the gap and the curves give one under 2.5", "methods_and_checks": ["DFT, in supercells of 120 to 224 sites, with the screened hybrid HSE06, r²SCAN with 1/ε∞ of exact exchange (DD-r²SCAN), the middle-range hybrid HISS and plain r²SCAN. Each has its own band edges and its own curves, along the line between the two charges' minima. A small v is a vacancy. These missed their lab check: half of 16 in HSE06 were 0.12 to 2.3 eV where the measured activation energy is under 0.09, so a high one doesn't show that the real capture is slow."], "members": [{"member": "S_As–v_As", "note": "+1 is never the stable charge. Its own record has further notes.", "HSE06": 0.0, "DD-r²SCAN": 0.01, "r²SCAN": 0.07}, {"member": "O_As–S_As", "note": "+1 is never the stable charge. Its own record has further notes. HSE06's, DD-r²SCAN's and r²SCAN's rest on an extended curve.", "HSE06": 0.09, "DD-r²SCAN": 0.07, "r²SCAN": 0.02}, {"member": "S_As–Si_Ga", "note": "Its own record has further notes.", "HSE06": 0.08, "DD-r²SCAN": 0.06, "HISS": 0.09, "r²SCAN": 0.02}, {"member": "S_As–Sn_Ga", "note": "+1 is never the stable charge. Its own record has further notes. r²SCAN's rests on an extended curve.", "DD-r²SCAN": 0.08, "r²SCAN": 0.02}]}]}